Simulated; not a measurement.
{"formula": "ErCu2Ge2", "space_group": "I4/mmm", "property": "electric field gradients and quadrupole couplings", "method": {"name": "r²SCAN", "program": "our DFT code", "known_error": "In our tests on 74 crystals, 83 quadrupole couplings of various elements lay typically 10% from the measured ones, and within 25% four times in five, though small ones can be far off."}, "notes": ["The gradients are for atoms at rest. Vzz is the tensor's principal value of largest size. A coupling is the size of eQVzz/h, for the isotope's tabulated quadrupole moment Q (Stone, IAEA, INDC(NDS)-0833, 2021).", "In our tests on five metals of lanthanides with 4f in the core, each relaxed in both codes, our DFT code's and VASP's gradients at atoms other than the lanthanide and Pt differed by up to a quarter, and small ones and their asymmetries by more.", "Any hyperfine field from the 4f moments of Er is left out.", "The remaining notes are on the crystal's structure and ground state.", "Er is calculated as trivalent, with its 4f electrons held in the core, so their moment and levels are left out. Its PAW file is pslibrary's, regenerated with an added f projector that was set by agreement with VASP."], "caution": "Some of these results are doubtful; see the notes after them.", "values": {"sites": {"Er": {"Vzz_1e21_V_per_m2": null}, "Cu": {"Vzz_1e21_V_per_m2": -0.85, "asymmetry": 0.0, "Vzz_axis": "along c", "isotope": "63Cu", "quadrupole_coupling_size_MHz": 4.52, "highest_NQR_line_MHz": 2.26}, "Ge": {"Vzz_1e21_V_per_m2": 5.29, "asymmetry": 0.0, "isotope": "73Ge", "quadrupole_coupling_size_MHz": 25.1, "highest_NQR_line_MHz": 4.18}}}, "structure": {"cell": {"a": 3.994, "c": 10.266}, "sites": [["Er", "2a", 0, 0, 0], ["Cu", "4d", 0, 0.5, 0.25], ["Ge", "4e", 0, 0, 0.3817]], "relaxed_in": "r²SCAN", "starting_structure": "a calculated one from the Materials Project"}, "ground_state": {"method": "r²SCAN", "program": "our DFT code", "energy_above_hull_meV_per_atom": 0, "magnetic_order_without_4f_moments": "none"}, "notes_on_the_results": {"notes": ["In 10²¹ V/m², Vzz comes out as +2.73 (asymmetry 0.00) at Er. That isn't given as a value, since the 4f electrons are frozen as a round shell, which leaves out their own gradient.", "By Löwdin's projections, Cu's d orbitals hold 9.71 electrons, and dxy + dx²−y² − (dxz + dyz)/2 − dz² is +0.03, with z along the axis of Vzz. These counts move charge from anions to cations, so they compare only between sites with like neighbours, and to about 0.03 electron. A positive imbalance makes Vzz more positive, but uneven p orbitals, which aren't counted, often outweigh it.", "At Ge, a coarser mesh of k-points may change the gradient by up to a quarter, or by 0.04 × 10²¹ V/m² where it is small."]}, "run_times": {"this_property": ["Our DFT code, r²SCAN single point with electric field gradients, 2 runs (5 atoms): 17 s (2,304 k-points) and 34 s (5,400 k-points) on 4 vCPUs (AMD EPYC).", "Our DFT code, r²SCAN single point (5 atoms, 1,125 k-points): 15 s on 4 vCPUs (AMD EPYC).", "Together these used 4.4 vCPU-minutes."]}}